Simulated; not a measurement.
{"material": "amorphous SiO₂", "defect": "V in place of Si", "method": "These results are calculated by density functional theory, in the hybrid HSE06 unless a key names another functional. The film is modelled by 6 periodic cells, with no surface, which were chosen from 12 for a low energy, a wide gap and few dangling bonds. First the learned potential PET-MAD-S 1.6 quenched them from the melt at about 80 K/ps, with springs to keep hot anions from pairing. r²SCAN then aged each by keeping whichever of over 100 local disturbances lowered it, and r²SCAN+rVV10 relaxed it to zero stress. Plain r²SCAN then relaxed its atoms once more. Each site is a random Si atom of a cell. The film only relaxes about the defect, and isn't melted or annealed with it, so an impurity that was there during growth may be bonded otherwise. Our plane-wave PAW DFT code relaxed each charge at fixed volume and spin, first in r²SCAN (500 eV) from distorted starts and from the neighbouring charges' structures, and then in HSE06 (450 eV) from the best of those, at the k-point (¼, ¼, ¼), with Γ too for the band edges. Spin–orbit coupling and zero-point motion are left out. Charged cells have Kumagai and Oba's correction, and vertical levels that of Gake et al., both in our own code, with the film's dielectric constants from perturbation theory in r²SCAN, at Γ in one to three of its cells.", "known_error": "In our tests, mostly on vacancies, H and main-group guests in oxides and nitrides, a site's thermodynamic level in HSE06 moved by 0.05 eV in VASP at the same structures (root mean square), by 0.2 in a cell four times as large, and by 0.2 with 60% more starts, which moved a mean of six sites by 0.1. Most hardly moved, and a few by 1 eV or more. Those starts moved HSE06's vertical levels by 0.4 eV, and formation energies in both HSE06 and r²SCAN by 0.2, apart from two sites in Si₃N₄. Where we compared them, HSE06's gaps of such cells lay from about 1.5 eV under measured ones (SiO₂ and AlN) to about 1 over (Nb₂O₅), so whether a level near an edge is in a real film's gap isn't settled.", "check_against_measurements": "In HSE06, eleven vertical levels in amorphous oxides were 0.9 eV from measured absorption, photoemission and detrapping energies (root mean square), which misses our bar of 0.6, though an absorption also has the attraction that these leave out. The error in a change was 1.2 eV, against 2.1 for predicting none. HSE06's thermodynamic levels in two silicate glasses failed against redox potentials in melts: under 80% of pairs were in order, and changes were worse than predicting none. A melt compensates each charge and these cells don't, and the errors follow the defect's charge, by about 1 eV for each unit.", "warnings": ["Some of these results are doubtful; see the notes after them."], "definitions": "A level is the Fermi level at which two relaxed charges are equal in energy, whatever barrier lies between them. A vertical level keeps the atoms of its first charge, and has no attraction between electron and hole. Each method's edges are its own highest filled and lowest empty levels of the same cell with nothing added. They can be tail states, and they and the film's own traps can lie on the miscoordinated atoms that a fast quench leaves. U is the level at which a charge gains an electron less that at which it loses one. It is given only at sites where every carrier is on or beside the defect, and the spin on the V changes in both steps with no bond between anions made or broken, so its mean needn't be the difference of the mean levels. A carrier counts as spread if under about half of it lies in a sphere of 15 atoms' volume. So small a cell can't hold a shallow, hydrogen-like state. A state with no unpaired electron is spin-restricted. Each method has its own state of each charge, which is the lowest that it found, except that one with a spread carrier has to be 0.7 eV lower to count, and one with a carrier trapped elsewhere 0.5 eV. Charges that weren't tried can be lower, as the film itself can trap further carriers. A bond is any contact within 0.45 Å of the covalent radii's sum that no third atom bridges at over 80°. Formation energies have the Fermi level at the method's own valence edge, and exchange atoms with bcc V and Si. They leave out what the glass itself gained, where undoing the defect shows a gain. If the V held all the change, its formal valence would be the charge plus 4. An atom's spin or share is that in its Voronoi cell.", "charges_tried": ["+1", "0", "−1", "−2"], "site": "6 of 6", "place_angstrom": [5.48, 10.26, 1.8], "bonds_of_the_Si_that_was_there_in_r2scan": "O at 1.61, O at 1.63, O at 1.64, O at 1.64 Å", "the_host_cells_atoms_by_number_of_bonds_in_r2scan": {"O": {"2": 72}, "Si": {"4": 36}}, "structure_before_relaxing_made_from_the_r2scan_host": {"lattice_angstrom": [[11.895, -0.315, -0.535], [-0.315, 11.763, -0.245], [-0.535, -0.245, 11.568]], "positions_angstrom": {"O1": [7.01, 2.31, 7.44], "O2": [3.79, 7.68, 5.48], "O3": [6.27, 6.72, 5.61], "O4": [5.13, 6.77, 0.76], "O5": [3.93, 9.84, 2.13], "O6": [6.2, 2.15, 0.77], "O7": [4.77, 0.91, 2.58], "O8": [8.99, 0.63, 6.83], "O9": [10.83, 5.07, 5.82], "O10": [11.4, 1.51, 8.77], "O11": [4.18, 3.23, 3.4], "O12": [0.66, 2.2, 5.0], "O13": [10.05, 10.08, 6.47], "O14": [0.04, 6.63, 8.41], "O15": [2.13, 10.5, 0.28], "O16": [8.41, 5.44, 6.81], "O17": [2.08, 1.24, 6.97], "O18": [3.14, 10.77, 6.29], "O19": [2.69, 3.73, 0.5], "O20": [10.22, 3.77, 8.01], "O21": [8.09, 3.7, -0.16], "O22": [11.34, 9.87, 0.41], "O23": [8.19, 1.07, -0.55], "O24": [7.39, 6.51, 1.95], "O25": [7.14, 1.1, 5.07], "O26": [2.71, 5.65, 10.67], "O27": [1.07, 5.8, 0.58], "O28": [11.13, 7.71, 5.82], "O29": [10.66, 0.18, 4.89], "O30": [2.34, 1.82, 2.39], "O31": [4.39, 5.68, 4.0], "O32": [10.57, 6.44, 10.13], "O33": [2.72, 7.92, 7.86], "O34": [10.15, 0.17, 10.63], "O35": [3.76, 1.35, 0.21], "O36": [8.92, 3.07, 5.81], "O37": [5.31, 3.92, 5.64], "O38": [3.78, 5.61, 7.1], "O39": [8.96, 4.37, 2.26], "O40": [5.44, 11.28, 0.52], "O41": [9.53, -0.34, 1.28], "O42": [0.64, 4.11, 9.96], "O43": [2.88, 8.02, 0.55], "O44": [6.59, 4.36, 3.34], "O45": [10.07, 8.13, 8.19], "O46": [5.7, 10.63, 5.77], "O47": [10.46, 4.79, 0.2], "O48": [4.04, 7.93, 10.1], "O49": [5.84, 2.22, 9.77], "O50": [2.49, 10.02, 9.41], "O51": [0.55, 3.34, 7.46], "O52": [8.44, 6.0, 4.28], "O53": [2.68, 3.6, 5.96], "O54": [6.37, 9.0, 1.28], "O55": [4.45, 3.1, 7.88], "O56": [3.46, 1.0, 4.77], "O57": [0.42, 8.62, 10.13], "O58": [10.0, 2.28, 0.91], "O59": [5.52, 7.82, 3.32], "O60": [1.1, 1.72, 0.12], "O61": [11.25, 7.17, 1.14], "O62": [8.12, 10.59, 4.76], "O63": [6.15, 10.86, 3.13], "O64": [8.51, 7.96, 6.07], "O65": [1.36, 9.08, 2.39], "O66": [5.13, 0.51, 7.88], "O67": [4.7, 9.65, 8.07], "O68": [0.16, 11.23, 9.79], "O69": [-0.16, 0.5, 3.05], "O70": [0.94, 11.39, 4.85], "O71": [10.65, 9.41, 2.6], "O72": [1.41, 6.48, 6.14], "Si73": [6.69, 2.12, 11.11], "Si74": [2.58, 0.16, 5.86], "Si75": [11.22, 7.31, 8.96], "Si76": [-0.22, 8.99, 2.05], "Si77": [2.59, 9.38, 1.37], "Si78": [11.45, 6.03, 0.0], "Si79": [4.05, 4.07, 6.67], "Si80": [9.93, 8.48, 6.62], "Si81": [5.12, 0.99, 1.01], "Si82": [1.14, 10.05, 10.3], "Si83": [6.65, 11.24, 4.6], "Si84": [9.39, 3.79, 0.82], "Si85": [8.01, 1.81, 6.27], "Si86": [10.57, 10.74, 1.59], "Si87": [7.88, 6.53, 5.71], "Si88": [9.61, 0.86, 0.18], "Si89": [4.62, 10.83, 6.95], "Si90": [1.51, 4.69, 11.2], "Si91": [9.32, 11.23, 5.64], "Si92": [5.01, 7.03, 4.63], "Si93": [6.11, 7.49, 1.82], "Si94": [2.91, 6.91, 6.63], "Si95": [7.85, 5.31, 2.94], "Si96": [2.47, 2.16, 0.8], "Si97": [-0.25, 3.35, 8.85], "Si98": [0.13, 0.71, 4.62], "Si99": [1.46, 2.62, 6.36], "Si100": [9.59, 4.33, 6.61], "Si101": [5.17, 4.27, 4.07], "Si102": [5.61, 2.02, 8.21], "Si103": [-0.3, 0.79, 10.53], "Si104": [3.52, 8.88, 8.88], "Si105": [3.64, 1.73, 3.36], "Si106": [3.45, 6.96, 11.27], "Si107": [-0.07, 6.61, 6.78], "V108": [5.48, 10.26, 1.8]}}, "gap_in_hse06_ev": 7.48, "gap_in_r2scan_ev": 6.37, "levels": [{"charges": "+1/0", "above_valence_edge_in_hse06_ev": 2.41, "below_conduction_edge_in_hse06_ev": 5.08, "above_valence_edge_in_r2scan_ev": 2.03}, {"charges": "0/−1", "above_valence_edge_in_hse06_ev": 4.75, "below_conduction_edge_in_hse06_ev": 2.73, "above_valence_edge_in_r2scan_ev": 4.22}, {"charges": "−1/−2", "above_valence_edge_in_hse06_ev": 7.83, "below_conduction_edge_in_hse06_ev": -0.35, "above_valence_edge_in_r2scan_ev": 6.96, "notes_on_hse06": ["Here it lies above the conduction edge, so charge −2 is at best metastable."]}], "vertical_levels": [{"from_charge": "+1", "to_charge": "0", "above_valence_edge_in_hse06_ev": 3.66, "below_conduction_edge_in_hse06_ev": 3.83}, {"from_charge": "0", "to_charge": "+1", "above_valence_edge_in_hse06_ev": 1.2, "below_conduction_edge_in_hse06_ev": 6.29}, {"from_charge": "0", "to_charge": "−1", "above_valence_edge_in_hse06_ev": 6.07, "below_conduction_edge_in_hse06_ev": 1.42}, {"from_charge": "−1", "to_charge": "0", "above_valence_edge_in_hse06_ev": 3.47, "below_conduction_edge_in_hse06_ev": 4.02}, {"from_charge": "−2", "to_charge": "−1", "above_valence_edge_in_hse06_ev": 6.29, "below_conduction_edge_in_hse06_ev": 1.19}], "u_by_charge_in_hse06_ev": {"0": 2.34, "−1": 3.08}, "states_in_hse06": [{"charge": "+1", "unpaired_electrons": 0, "lowest_of_the_charges_tried_at_fermi_levels": "below 2.41 eV", "formation_energy_in_r2scan_ev": -0.47, "correction_included_in_hse06_ev": 0.46, "bonds_of_the_added_V": "O at 1.70, O at 1.70, O at 1.71, O at 1.73, O at 2.40 Å", "unpaired_electrons_tried_in_either_method": [0], "starts": {"HSE06": 1, "r²SCAN": 7}, "largest_force_ev_per_angstrom": 0.013, "relaxed_positions_of_atoms_that_moved_over_0.15_angstrom": {"O7": [4.66, 0.68, 2.45], "O11": [4.47, 3.03, 3.36], "O31": [4.48, 5.56, 3.92], "O40": [5.35, 11.26, 0.35], "O44": [6.75, 4.32, 3.41], "Si77": [2.47, 9.28, 1.34], "Si81": [5.01, 0.99, 0.9], "Si101": [5.29, 4.18, 4.07]}}, {"charge": "0", "unpaired_electrons": 1, "carriers": "on or beside the defect", "lowest_of_the_charges_tried_at_fermi_levels": "above 2.41 eV and below 4.75 eV", "formation_energy_in_r2scan_ev": 1.56, "bonds_of_the_added_V": "O at 1.75, O at 1.79, O at 1.80, O at 1.81, O at 2.35 Å", "atoms_with_most_spin": [{"atom": "V108", "spin": 0.93}], "unpaired_electrons_tried_in_either_method": [1], "starts": {"HSE06": 1, "r²SCAN": 8}, "largest_force_ev_per_angstrom": 0.021, "relaxed_positions_of_atoms_that_moved_over_0.15_angstrom": {"O5": [3.76, 9.77, 2.19], "O6": [6.05, 2.09, 0.72], "O7": [4.67, 0.66, 2.4], "O11": [4.49, 3.03, 3.32], "O21": [8.02, 3.67, 0.0], "O29": [10.81, 0.16, 5.03], "O31": [4.46, 5.57, 3.91], "O35": [3.59, 1.37, 0.11], "O40": [5.24, 11.21, 0.22], "O44": [6.75, 4.34, 3.42], "O46": [5.84, 10.66, 5.93], "O60": [0.97, 1.77, 0.23], "O61": [11.1, 7.08, 1.1], "O63": [6.19, 10.9, 3.28], "O65": [1.23, 8.92, 2.35], "Si76": [-0.36, 8.89, 2.04], "Si81": [4.97, 0.91, 0.81], "Si83": [6.74, 11.28, 4.73], "Si105": [3.73, 1.63, 3.29]}}, {"charge": "−1", "unpaired_electrons": 2, "carriers": "on or beside the defect", "lowest_of_the_charges_tried_at_fermi_levels": "above 4.75 eV", "formation_energy_in_r2scan_ev": 5.78, "correction_included_in_hse06_ev": 0.35, "bonds_of_the_added_V": "O at 1.85, O at 1.89, O at 1.91, O at 1.94, O at 2.34 Å", "atoms_with_most_spin": [{"atom": "V108", "spin": 1.81}], "unpaired_electrons_tried_in_either_method": [0, 2], "starts": {"HSE06": 1, "r²SCAN": 14}, "largest_force_ev_per_angstrom": 0.025, "relaxed_positions_of_atoms_that_moved_over_0.15_angstrom": {"O2": [3.8, 7.6, 5.31], "O5": [3.72, 9.68, 2.26], "O6": [5.95, 2.1, 0.67], "O7": [4.62, 0.61, 2.31], "O8": [9.1, 0.75, 6.93], "O11": [4.55, 3.0, 3.28], "O13": [10.01, 10.11, 6.68], "O15": [2.01, 10.43, 0.35], "O18": [3.32, 10.81, 6.27], "O21": [7.99, 3.66, 0.08], "O22": [11.19, 9.8, 0.44], "O24": [7.4, 6.39, 1.86], "O25": [7.23, 1.18, 5.18], "O29": [10.9, 0.13, 5.14], "O31": [4.48, 5.54, 3.88], "O33": [2.85, 8.02, 7.74], "O35": [3.52, 1.37, 0.05], "O39": [9.13, 4.41, 2.34], "O40": [5.22, 11.22, 0.04], "O44": [6.79, 4.32, 3.45], "O45": [9.93, 8.03, 8.2], "O46": [5.94, 10.71, 6.02], "O47": [10.43, 4.66, 0.11], "O49": [5.93, 2.39, 9.78], "O51": [0.52, 3.19, 7.43], "O52": [8.51, 6.13, 4.23], "O54": [6.56, 8.92, 1.18], "O56": [3.6, 0.97, 4.69], "O57": [0.22, 8.68, 10.18], "O60": [0.92, 1.81, 0.27], "O61": [11.04, 7.07, 1.07], "O62": [8.27, 10.72, 4.85], "O63": [6.18, 10.96, 3.33], "O65": [1.18, 8.87, 2.33], "O67": [4.71, 9.8, 8.23], "O69": [-0.24, 0.36, 3.15], "O70": [1.11, 11.34, 4.79], "O71": [10.52, 9.28, 2.61], "Si74": [2.74, 0.14, 5.79], "Si76": [-0.39, 8.87, 2.02], "Si77": [2.47, 9.27, 1.41], "Si81": [4.92, 0.85, 0.71], "Si83": [6.76, 11.31, 4.73], "Si86": [10.46, 10.64, 1.65], "Si89": [4.74, 10.92, 7.07], "Si91": [9.41, 11.31, 5.79], "Si92": [5.04, 6.94, 4.49], "Si101": [5.3, 4.17, 4.03], "Si105": [3.77, 1.61, 3.23]}}, {"charge": "−2", "unpaired_electrons": 3, "carriers": "on or beside the defect", "formation_energy_in_r2scan_ev": 12.74, "correction_included_in_hse06_ev": 1.5, "bonds_of_the_added_V": "O at 2.01, O at 2.04, O at 2.05, O at 2.17, O at 2.26 Å", "atoms_with_most_spin": [{"atom": "V108", "spin": 2.69}], "unpaired_electrons_tried_in_either_method": [1, 3], "starts": {"HSE06": 1, "r²SCAN": 13}, "largest_force_ev_per_angstrom": 0.037, "relaxed_positions_of_atoms_that_moved_over_0.15_angstrom": {"O1": [7.11, 2.45, 7.26], "O2": [3.83, 7.61, 5.28], "O5": [3.6, 9.83, 2.4], "O6": [5.71, 2.1, 0.25], "O7": [4.74, 0.65, 2.12], "O8": [9.21, 0.8, 6.83], "O9": [10.96, 5.16, 5.81], "O10": [11.27, 1.56, 8.97], "O11": [4.64, 3.01, 3.17], "O12": [0.79, 2.07, 4.98], "O13": [9.92, 10.09, 6.82], "O15": [1.93, 10.41, 0.39], "O17": [2.37, 1.18, 6.83], "O18": [3.57, 10.87, 6.21], "O21": [7.9, 3.61, 0.3], "O22": [11.11, 9.76, 0.48], "O23": [8.04, 1.06, -0.29], "O24": [7.45, 6.38, 1.82], "O25": [7.35, 1.13, 5.03], "O28": [11.05, 7.82, 5.91], "O29": [11.12, -0.09, 5.25], "O31": [4.46, 5.55, 3.85], "O32": [10.48, 6.27, 10.07], "O33": [2.93, 8.1, 7.71], "O34": [9.96, 0.14, 10.74], "O35": [3.32, 1.27, -0.03], "O36": [9.09, 3.16, 5.69], "O39": [9.18, 4.43, 2.42], "O40": [5.01, 11.14, -0.29], "O41": [9.44, -0.38, 1.46], "O44": [6.82, 4.38, 3.5], "O45": [9.87, 7.96, 8.25], "O46": [6.22, 10.84, 6.29], "O47": [10.36, 4.61, 0.11], "O49": [6.36, 2.56, 9.64], "O50": [2.25, 9.95, 9.41], "O51": [0.55, 3.02, 7.48], "O52": [8.54, 6.2, 4.22], "O54": [6.75, 8.94, 1.16], "O55": [4.6, 3.28, 7.92], "O56": [3.77, 1.01, 4.6], "O57": [0.15, 8.67, 10.23], "O58": [9.94, 2.2, 1.09], "O59": [5.65, 7.7, 3.19], "O60": [0.8, 1.81, 0.38], "O61": [10.98, 7.02, 1.08], "O62": [8.37, 10.7, 4.8], "O63": [5.99, 10.69, 3.62], "O65": [1.12, 8.82, 2.35], "O66": [5.23, 0.73, 8.07], "O67": [4.7, 9.89, 8.33], "O68": [0.04, 11.3, 9.98], "O69": [-0.23, 0.27, 3.22], "O70": [1.31, 11.31, 4.72], "O71": [10.48, 9.21, 2.66], "O72": [1.44, 6.69, 6.15], "Si74": [2.94, 0.15, 5.7], "Si76": [-0.44, 8.81, 2.04], "Si77": [2.46, 9.31, 1.5], "Si78": [11.3, 5.89, -0.05], "Si80": [9.81, 8.5, 6.74], "Si81": [4.8, 0.75, 0.46], "Si82": [0.98, 10.05, 10.41], "Si83": [6.81, 11.23, 4.78], "Si84": [9.35, 3.71, 0.99], "Si85": [8.17, 1.89, 6.18], "Si86": [10.42, 10.58, 1.73], "Si88": [9.48, 0.81, 0.36], "Si89": [4.88, 11.01, 7.17], "Si91": [9.48, 11.27, 5.81], "Si92": [5.05, 6.95, 4.45], "Si93": [6.29, 7.54, 1.67], "Si94": [2.99, 7.03, 6.54], "Si96": [2.3, 2.18, 0.81], "Si98": [0.35, 0.52, 4.7], "Si99": [1.56, 2.5, 6.36], "Si101": [5.31, 4.19, 4.0], "Si102": [5.81, 2.23, 8.18], "Si103": [-0.47, 0.82, 10.72], "Si105": [3.9, 1.59, 3.12], "Si107": [-0.04, 6.76, 6.81], "V108": [5.44, 10.4, 1.71]}}], "notes_on_the_results": {"warnings": ["HSE06 often shares a hole between two O in silica, as at five of our six sites of Al there, where spin resonance finds it on one."]}}